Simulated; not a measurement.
{"formula": "VMo2Mn5B2", "space_group": "P4/mbm", "property": "Bader charges", "method": {"name": "r²SCAN, with Bader's analysis of the density", "program": "our DFT code", "known_error": "In our tests on over 100 crystals, our DFT code's and VASP's mean charges of an element differed by 0.01 e in the median, and by about 0.3 e at most, in perchlorates, where our DFT code's match a calculation with all the electrons."}, "notes": ["Sites are numbered by element in the order of the structure's list, and are given only where an element's atoms differ by 0.05 e or more.", "A Bader charge is not an oxidation state: in a salt it's usually smaller, and in an alloy it also counts how the atoms share the space.", "Our own script averages the atoms' charges, and gives any maximum of the density on a bond between two like atoms of a non-metal or metalloid to those atoms.", "Electrons between the atoms, as in an electride, count as an atom's unless the density has a maximum there.", "The remaining notes are on the crystal's structure and ground state.", "r²SCAN can give a metal moments that are too large, or that the real one lacks, and can choose the wrong order."], "structure": {"cell": {"a": 8.527, "c": 3.108}, "sites": [["V", "2a", 0, 0, 0], ["Mo", "4g", 0.1742, 0.6742, 0], ["Mn", "2c", 0, 0.5, 0.5], ["Mn", "8j", 0.0673, 0.2144, 0.5], ["B", "4g", 0.3797, 0.8797, 0]], "relaxed_in": "r²SCAN", "starting_structure": "a calculated one from the Alexandria database"}, "values": {"mean_charges_e": {"V": 0.7, "Mo": 0.46, "Mn": 0.08, "B": -1.0}, "charges_of_unlike_sites_e": {"Mn1": 0.2, "Mn2": 0.05}, "mean_basin_volumes_Å3": {"V": 10.4, "Mo": 14.6, "Mn": 11.0, "B": 9.1}}, "ground_state": {"method": "r²SCAN", "program": "our DFT code", "energy_above_hull_meV_per_atom": 158, "magnetic_order": "ferrimagnetic"}, "run_times": {"this_property": ["Our DFT code, r²SCAN single point with Bader charges (20 atoms, 352 k-points, spin-polarised): 61 s on 16 vCPUs (AMD EPYC)."]}}